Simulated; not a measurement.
{"material": "amorphous SiO₂/largely crystalline HfO₂ with an oxide layer of 50% B and 50% Ra", "family": "dipole layers between amorphous silica and largely crystalline hafnia", "design": {"dopant": "Ra", "codopant": "B", "share": 50}, "added_cations_1e14_per_cm2": {"B": 3.63, "Ra": 3.63}, "method": "Learned potentials made this structure. NEP89 quenched the two films, and PET-MAD relaxed them, and then, with every mass set to 25 u, melted the middle of the stack at 5000 K, held it at 3200 K for 4.5 ps, cooled it to 1400 K in 9 ps and then to 100 K, and relaxed it. r²SCAN at 500 eV (PAW, Γ point, dipole correction) then relaxed it for up to 12 steps, towards 0.12 eV/Å. Atoms tagged 0 stayed where the potentials put them, and those tagged 2 moved as one body. The undoped stacks' and crystalline oxides' values were calculated beforehand in the DFT code, with the same PAW files. A threshold shift is the vacuum step of a blank, which is the same stack with a layer of HfO₂, less this stack's.", "check_against_measurements": "This method missed its check: for six elements, differences between mean shifts were 0.32 V off, where 0.25 was allowed and predicting no change gives 0.44. That supports a large change's direction, and not its size. The other quantities are unchecked. No measured shift was compared for B. No measured shift was compared for Ra.", "limits": "There is no silicon channel, gate metal or fixed charge, and the layer was put at the interface by hand. The potentials have no explicit long-range electrostatics. PET-MAD's energies favour large dipoles more than r²SCAN's do, so it probably exaggerates differences between layers. The slab's free faces can set its gap. The melt's height is fixed by an assumed volume for each oxide, which the added thickness mostly repeats.", "note": "This is one small glass. Its step scatters from glass to glass by 0.6 to 1.2 V, depending on the layer, so only the mean of many is a prediction. A state's shares are as the DFT code divides it among the atoms, and another division would give other shares.", "zero_of_the_shifts": "The blank only adds HfO₂ to HfO₂, which should shift nothing, yet its vacuum step lies 0.26 ± 0.05 V from that of the stack with no layer, for an unknown cause. So the zero of these shifts is unsure by about that much, and those from the blank were mostly more negative than the measured ones.", "threshold_shift_of_all_cells_V": {"mean": -0.933, "standard_error": 0.08, "cells": 128, "mean_from_the_stack_with_no_layer": -0.669}, "r2SCAN": {"vacuum_step_hafnia_less_silica_eV": -1.051, "slab_gap_eV": 4.335, "highest_filled_state_shares": {"O": 0.92, "Si": 0.0, "Hf": 0.06, "Ra": 0.02, "B": 0.0}, "lowest_empty_state_shares": {"O": 0.46, "Si": 0.0, "Hf": 0.51, "Ra": 0.03, "B": 0.0}, "threshold_shift_V": 0.317, "largest_force_left_eV_per_angstrom": 0.319, "dopants": {"B": {"effective_coordination_number": 2.98, "oxygen_bond_angstrom": 1.378, "share_of_its_oxygens_on_Si": 0.18, "share_of_its_oxygens_on_Hf": 0.73}, "Ra": {"effective_coordination_number": 7.15, "oxygen_bond_angstrom": 2.921, "share_of_its_oxygens_on_Si": 0.19, "share_of_its_oxygens_on_Hf": 0.78}}, "Si_O_Si_bridges": 45, "oxygens_on_one_Si": 6, "O_O_bonds": 0}, "structure_from_the_learned_potentials": {"cell_angstrom": [10.5, 10.5, 29.0], "elements": "O O Si O O O O O O O Si O O O Si Si O O Si Si O O Si Si O O Si O Si Si O Si Si Si Si Si O Si Si O Si O Si O O O O O Si O O O O O O Si O O O O O O O Si O O Si O O O O O O Hf Hf Hf O O O Hf O O O O O Hf O O O Hf Hf Hf O O O Hf O O O O O Hf O O O O O O O Hf O O O O Hf O Hf O O Hf Hf O O O Hf O O O O O Hf O Hf Hf Hf Hf O Hf O O O Hf O Hf Ra Ra Ra O O O O O O O B O Ra B B O B O", "tags": "101000101101001011110110100000111000111111111010111100001000001000010111221122212111221111121222212112122121221211111212211122222221111211122221111111111111111111", "positions_angstrom": [[8.464, 8.934, 9.91], [10.096, 2.97, 5.969], [1.09, 9.504, 10.995], [10.276, 7.886, 8.092], [8.275, 9.634, 7.449], [0.673, 5.413, 7.21], [8.411, 4.934, 10.241], [6.567, 9.819, 5.304], [1.147, 6.306, 9.664], [1.252, 0.108, 14.386], [7.968, 6.648, 6.318], [2.45, 3.118, 16.207], [10.433, 0.871, 7.513], [6.603, 4.826, 8.31], [6.298, 7.191, 11.773], [10.237, 1.318, 5.959], [5.824, 1.4, 11.655], [1.355, 2.53, 13.129], [0.626, 3.751, 12.326], [2.239, 5.452, 10.51], [8.426, 7.992, 5.462], [3.559, 2.46, 11.186], [6.893, 2.631, 11.402], [3.906, 7.888, 7.868], [3.466, 6.437, 10.898], [9.047, 0.356, 5.334], [1.273, 0.52, 8.344], [5.052, 3.951, 6.488], [8.095, 9.594, 5.836], [8.754, 8.41, 8.4], [6.069, 3.877, 10.719], [3.778, 8.017, 10.834], [3.169, 2.698, 9.626], [2.573, 0.771, 5.804], [4.541, 2.48, 6.939], [5.128, 10.182, 5.969], [2.478, 8.773, 11.455], [1.711, 0.926, 13.103], [8.804, 8.862, 11.5], [8.363, 0.986, 14.474], [6.824, 5.048, 9.881], [5.083, 8.299, 11.768], [4.408, 1.766, 12.413], [2.731, 4.255, 9.554], [4.808, 2.444, 13.85], [2.347, 10.496, 7.24], [8.124, 2.344, 10.345], [4.578, 6.407, 7.719], [9.194, 3.532, 9.936], [0.984, 0.409, 11.749], [6.303, 6.511, 10.318], [1.683, 4.932, 11.944], [7.896, 7.128, 7.887], [5.435, 1.147, 6.651], [3.135, 2.264, 6.143], [9.962, 4.317, 6.931], [10.473, 3.324, 10.904], [4.354, 2.448, 8.546], [2.32, 7.533, 7.629], [6.473, 6.124, 5.961], [8.878, 5.3, 6.208], [1.109, 0.936, 5.124], [4.063, 8.526, 9.342], [0.96, 6.769, 8.104], [9.624, 3.639, 8.378], [4.681, 8.892, 6.854], [5.628, 5.337, 7.111], [1.908, 1.774, 9.16], [3.78, 10.468, 5.045], [10.398, 8.526, 11.513], [3.336, 0.629, 12.92], [1.016, 9.834, 9.423], [5.762, 5.749, 21.944], [7.016, 2.247, 23.526], [9.532, 5.312, 14.917], [8.164, 4.055, 17.975], [8.485, 5.752, 22.131], [5.762, 2.248, 21.944], [5.724, 0.499, 23.901], [3.245, 0.468, 18.64], [5.723, 7.504, 23.9], [3.409, 0.293, 16.636], [9.143, 7.389, 16.258], [7.656, 5.865, 14.521], [0.47, 4.0, 23.892], [9.601, 7.5, 22.419], [6.093, 1.212, 15.847], [1.162, 6.835, 18.494], [4.481, 2.138, 18.129], [4.251, 2.054, 16.035], [5.672, 2.146, 19.812], [7.019, 9.246, 23.526], [8.36, 3.689, 15.88], [3.237, 2.25, 22.14], [5.765, 9.245, 21.942], [9.599, 4.0, 22.418], [0.47, 0.499, 23.893], [9.66, 8.046, 20.246], [8.486, 9.249, 22.132], [4.313, 0.663, 20.325], [5.955, 6.111, 12.905], [4.349, 7.502, 22.43], [3.987, 7.696, 17.001], [8.166, 7.498, 23.949], [2.911, 4.0, 23.952], [2.905, 5.395, 15.667], [5.723, 4.002, 23.901], [4.434, 3.862, 20.361], [8.164, 4.0, 23.944], [1.762, 9.249, 23.526], [9.4, 0.271, 20.316], [0.469, 7.5, 23.893], [6.898, 3.751, 19.535], [7.696, 8.361, 18.601], [5.453, 5.452, 19.701], [5.553, 6.797, 15.105], [6.972, 2.64, 14.736], [0.513, 5.744, 21.936], [3.805, 5.386, 18.396], [1.763, 5.748, 23.524], [7.018, 5.75, 23.526], [5.505, 3.799, 15.931], [4.484, 7.215, 20.185], [8.933, 9.225, 14.729], [9.6, 0.501, 22.42], [3.234, 9.252, 22.14], [2.91, 0.5, 23.955], [3.235, 5.751, 22.138], [0.509, 2.248, 21.938], [8.166, 0.498, 23.947], [4.351, 0.501, 22.431], [6.831, 0.575, 19.331], [9.672, 7.412, 18.292], [0.567, 9.742, 19.77], [7.766, 9.562, 20.104], [4.351, 4.002, 22.429], [9.571, 2.832, 18.352], [4.783, 5.584, 16.549], [2.54, 9.189, 19.312], [0.511, 9.245, 21.938], [8.483, 2.249, 22.132], [1.764, 2.249, 23.524], [2.909, 7.5, 23.953], [3.067, 7.336, 18.676], [1.327, 3.912, 19.316], [2.418, 8.126, 14.628], [10.416, 1.209, 16.434], [8.611, 10.164, 12.478], [10.401, 9.358, 17.979], [7.398, 3.07, 12.863], [6.353, 5.687, 17.893], [1.447, 1.051, 19.08], [10.284, 7.21, 14.272], [7.758, 7.799, 12.124], [1.997, 4.399, 15.916], [10.035, 4.372, 13.325], [6.438, 9.104, 16.46], [8.656, 10.329, 13.846], [6.419, 6.237, 14.192], [9.237, 5.51, 18.599], [9.474, 7.98, 15.05], [0.646, 4.674, 15.982]]}, "structure_after_r2SCAN": {"cell_angstrom": [10.5, 10.5, 29.0], "elements": "O O Si O O O O O O O Si O O O Si Si O O Si Si O O Si Si O O Si O Si Si O Si Si Si Si Si O Si Si O Si O Si O O O O O Si O O O O O O Si O O O O O O O Si O O Si O O O O O O Hf Hf Hf O O O Hf O O O O O Hf O O O Hf Hf Hf O O O Hf O O O O O Hf O O O O O O O Hf O O O O Hf O Hf O O Hf Hf O O O Hf O O O O O Hf O Hf Hf Hf Hf O Hf O O O Hf O Hf Ra Ra Ra O O O O O O O B O Ra B B O B O", "tags": "101000101101001011110110100000111000111111111010111100001000001000010111221122212111221111121222212112122121221211111212211122222221111211122221111111111111111111", "positions_angstrom": [[8.43, 9.001, 9.875], [10.096, 2.97, 5.969], [1.085, 9.443, 10.964], [10.276, 7.886, 8.092], [8.275, 9.634, 7.449], [0.673, 5.413, 7.21], [8.433, 4.982, 10.22], [6.567, 9.819, 5.304], [1.133, 6.316, 9.664], [1.475, 0.098, 14.359], [7.968, 6.648, 6.318], [2.97, 3.592, 16.239], [10.433, 0.871, 7.513], [6.603, 4.826, 8.31], [6.338, 7.253, 11.763], [10.237, 1.318, 5.959], [5.811, 1.531, 11.665], [1.435, 2.464, 13.056], [0.713, 3.706, 12.29], [2.262, 5.426, 10.417], [8.426, 7.992, 5.462], [3.512, 2.542, 11.09], [6.875, 2.733, 11.369], [3.906, 7.888, 7.868], [3.527, 6.377, 10.748], [9.047, 0.356, 5.334], [1.273, 0.52, 8.344], [5.052, 3.951, 6.488], [8.095, 9.594, 5.836], [8.754, 8.41, 8.4], [6.052, 3.997, 10.722], [3.772, 7.965, 10.798], [3.125, 2.732, 9.548], [2.573, 0.771, 5.804], [4.541, 2.48, 6.939], [5.128, 10.182, 5.969], [2.446, 8.661, 11.416], [1.814, 0.87, 13.022], [8.801, 9.015, 11.464], [8.98, 1.322, 14.33], [6.845, 5.127, 9.871], [5.013, 8.226, 11.821], [4.342, 1.857, 12.316], [2.683, 4.274, 9.377], [4.437, 2.65, 13.708], [2.347, 10.496, 7.24], [8.06, 2.401, 10.273], [4.578, 6.407, 7.719], [9.181, 3.555, 9.934], [0.998, 0.34, 11.73], [6.382, 6.623, 10.282], [1.792, 4.835, 11.838], [7.896, 7.128, 7.887], [5.435, 1.147, 6.651], [3.135, 2.264, 6.143], [9.962, 4.317, 6.931], [10.436, 3.305, 10.919], [4.354, 2.448, 8.546], [2.32, 7.533, 7.629], [6.473, 6.124, 5.961], [8.878, 5.3, 6.208], [1.109, 0.936, 5.124], [4.09, 8.543, 9.335], [0.96, 6.769, 8.104], [9.624, 3.639, 8.378], [4.681, 8.892, 6.854], [5.628, 5.337, 7.111], [1.868, 1.797, 9.126], [3.78, 10.468, 5.045], [10.345, 8.516, 11.422], [3.415, 0.562, 12.686], [1.05, 9.814, 9.397], [6.373, 6.151, 21.741], [7.628, 2.649, 23.322], [10.02, 5.634, 14.851], [8.851, 4.428, 18.016], [9.096, 6.153, 21.927], [6.373, 2.65, 21.74], [6.336, 0.9, 23.697], [3.832, 0.917, 18.413], [6.334, 7.906, 23.696], [3.967, 0.715, 16.417], [9.541, 7.623, 16.074], [8.062, 5.674, 14.306], [1.081, 4.402, 23.688], [10.212, 7.901, 22.215], [6.572, 1.677, 15.46], [1.753, 7.308, 18.246], [5.104, 2.542, 17.93], [4.733, 2.498, 15.74], [6.243, 2.535, 19.6], [7.63, 9.648, 23.322], [9.04, 3.982, 15.992], [3.848, 2.652, 21.936], [6.376, 9.646, 21.739], [10.21, 4.401, 22.214], [1.082, 0.901, 23.689], [10.251, 8.44, 20.048], [9.098, 9.65, 21.928], [4.911, 1.06, 20.125], [6.231, 6.092, 12.855], [4.96, 7.904, 22.226], [4.615, 8.066, 16.811], [8.777, 7.9, 23.745], [3.522, 4.402, 23.748], [3.513, 5.791, 15.475], [6.334, 4.404, 23.697], [4.994, 4.254, 20.165], [8.775, 4.401, 23.741], [2.372, 9.65, 23.322], [10.003, 0.653, 20.119], [1.08, 7.901, 23.689], [7.481, 4.155, 19.47], [8.28, 8.781, 18.41], [6.019, 5.836, 19.519], [6.292, 7.137, 14.956], [7.696, 3.089, 14.686], [1.124, 6.145, 21.732], [4.381, 5.805, 18.212], [2.374, 6.149, 23.321], [7.629, 6.151, 23.322], [6.028, 4.203, 15.577], [5.071, 7.624, 20.001], [9.253, 9.484, 14.594], [10.211, 0.902, 22.216], [3.845, 9.654, 21.936], [3.521, 0.902, 23.751], [3.846, 6.153, 21.935], [1.12, 2.649, 21.734], [8.777, 0.9, 23.744], [4.962, 0.902, 22.228], [7.438, 0.982, 19.095], [10.216, 7.827, 18.096], [1.174, 10.149, 19.531], [8.358, 9.976, 19.91], [4.962, 4.404, 22.225], [10.214, 3.221, 18.449], [5.39, 5.98, 16.384], [3.159, 9.621, 19.063], [1.122, 9.647, 21.734], [9.094, 2.65, 21.928], [2.374, 2.651, 23.32], [3.52, 7.902, 23.75], [3.66, 7.744, 18.479], [1.993, 4.382, 19.165], [2.994, 8.404, 14.497], [11.105, 1.743, 16.311], [8.753, 10.37, 12.39], [10.975, 9.754, 17.767], [7.51, 3.203, 12.76], [6.935, 6.003, 17.727], [2.039, 1.462, 18.868], [10.634, 7.494, 14.066], [7.691, 8.055, 12.146], [2.581, 4.842, 15.793], [10.261, 4.395, 13.374], [6.898, 9.587, 16.3], [9.043, 10.614, 13.735], [6.9, 6.299, 14.051], [9.884, 5.934, 18.552], [9.842, 8.262, 14.866], [1.234, 5.15, 15.77]]}, "run_times": ["melt and quench of 2 cells with the learned potential PET-MAD, 64 runs (162 atoms): 3,363 to 5,382 s each on 4 vCPUs (AMD EPYC).", "r²SCAN relaxation, 128 runs (162 atoms): 277 to 1,927 s each on 16 vCPUs (AMD EPYC, Intel Xeon).", "HSE06 single point, 4 runs (162 atoms): 402 to 919 s each on 16 vCPUs (AMD EPYC, Intel Xeon)."]}